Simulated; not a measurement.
{"formula": "BaPt2GeSi", "space_group": "P4/nmm", "property": "plasma frequency and Fermi velocity", "method": {"name": "r²SCAN", "program": "The DFT code and BoltzTraP2 26.3.1", "known_error": "In our tests on 28 metals, its plasma frequencies missed the measured ones by 13% in the median and were mostly too high, most of all in the magnets Fe and FeSn, at 1.7 and 2.6 times the measured."}, "notes": ["BoltzTraP2 interpolated the bands from 252 irreducible k-points. The sums over the Fermi surface are at 300 K, without spin–orbit coupling. The plasma frequency is Drude's, unscreened. All electrons are taken to have one mean free path λ, which isn't calculated. Correlations that make electrons heavier are left out."], "structure": {"origin_choice": 2, "cell": {"a": 4.487, "c": 10.011}, "sites": [["Ba", "2c", 0.25, 0.25, 0.2534], ["Pt", "2a", 0.75, 0.25, 0], ["Pt", "2c", 0.25, 0.25, 0.6327], ["Ge", "2b", 0.75, 0.25, 0.5], ["Si", "2c", 0.25, 0.25, 0.8848]], "relaxed_in": "r²SCAN", "starting_structure": "a calculated one from the Open Quantum Materials Database"}, "values": {"plasma_frequency_eV": 4.47, "rms_fermi_velocity_1e5_m_per_s": 5.69, "resistivity_times_mean_free_path_1e-16_ohm_m2": 14.7, "lowest_plasma_frequency_eV": 2.53, "highest_plasma_frequency_eV": 5.17, "resistivity_times_mean_free_path_along_best_axis_1e-16_ohm_m2": 10.9, "resistivity_times_mean_free_path_along_worst_axis_1e-16_ohm_m2": 49.7}, "ground_state": {"method": "r²SCAN", "program": "dft", "energy_above_hull_meV_per_atom": 102, "magnetic_order": "none"}, "notes_on_the_results": {"notes": ["The plasma frequency is 5.17 eV in the ab plane and 2.53 along c, with a root mean square of 4.47. On their own k-mesh, these sums have 0.47 states per eV and atom at the Fermi level.", "The resistivity times λ is 10.9 × 10⁻¹⁶ Ω m² in the ab plane and 49.7 along c, with a harmonic mean of 14.7."]}, "run_times": {"this_property": ["r²SCAN single point with band energies (10 atoms, 216 k-points, bands at 50 k-points): 13 s on 4 vCPUs (AMD EPYC).", "r²SCAN single point with band energies, 4 runs (10 atoms, 216 k-points): from 8 s (bands at 115 k-points) to 19 s (bands at 320 k-points) on 16 vCPUs (AMD EPYC), summing to 62 s.", "BoltzTraP2, band interpolation and Boltzmann transport, 3 runs (10 atoms, 7 bands): from 6 s (50 irreducible k-points) to 8 s (252 irreducible k-points) on 4 vCPUs (AMD EPYC), summing to 22 s.", "Together these used 19 vCPU-minutes."]}}